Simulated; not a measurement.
{"formula": "La4Zn2In", "space_group": "R-3m", "property": "orbital make-up of the electronic states", "method": {"name": "r²SCAN, with Löwdin's projections of the states", "program": "our DFT code", "known_error": "In our tests on 61 crystals, our DFT code and VASP agreed within 0.05 eV on a centre and 1 point on a share nine times in ten, but another choice of orbitals often changes a share by 10 to 60% of itself, and typically moves a centre by 0.1 eV, or by 0.3 for an early metal's d and 0.7 for a metal's p."}, "notes": ["Our DFT code projects the states on free atoms' orbitals, made orthogonal by Löwdin's method, and our own script averages over energy, so counts and shares are approximate.", "A shell's centre is the mean energy of the middle 80% of its filled states, over all its element's atoms, and its marks are the means around their 10% and 90% points. Its count includes its share of the bonds, so a formally empty shell has one too.", "In our tests against measurement (in arXiv:1505.05245 and arXiv:2007.11150), r²SCAN put the d states of Zn and Cd 1.6 to 3.2 eV too high.", "Energies are from the Fermi level, and states are counted down to −12 eV, or −17 for La 5d, Zn 3d, In 5s and In 5p. A shell may have gaps between its marks, so its centre is a mean and needn't be a level. Weight in a distant band can pull a mark far out, and the centre too.", "Densities of states are of both spins, and are converged to about 5%, except beside narrow peaks and in dips. Those at the Fermi level are averaged over about 0.1 eV, so beside a steep edge they take in its tail.", "The rest of the states lies in shells that aren't named, such as most elements' outer s, or in no orbital, as between the atoms. Most metals' empty p shells aren't projected on, so their neighbours' counts and shares take in part of that weight.", "The d shell of La is wide enough to take in part of the neighbours' states, so its weight in the filled states and at the Fermi level can be too high.", "The f shell of La is empty in the free atom, so its count is mixed in from other states, and its weight in the filled states and at the Fermi level depends much on the projection.", "These states are calculated without spin–orbit coupling, which would split In 5p."], "caution": "The crystal's structure or ground state is in some doubt; see the notes after the results.", "values": {"filled_shells": {"La 5d": {"electrons_per_atom": 2.4, "centre_eV": -1.33, "lower_mark_eV": -4.4, "upper_mark_eV": -0.2}, "La 4f": {"electrons_per_atom": 0.1, "centre_eV": -0.85, "lower_mark_eV": -3.4, "upper_mark_eV": -0.1}, "Zn 3d": {"electrons_per_atom": 9.9, "centre_eV": -7.15, "lower_mark_eV": -7.2, "upper_mark_eV": -7.1}, "In 5s": {"electrons_per_atom": 1.2, "centre_eV": -5.31, "lower_mark_eV": -6.2, "upper_mark_eV": -3.3}, "In 5p": {"electrons_per_atom": 2.2, "centre_eV": -1.46, "lower_mark_eV": -3.6, "upper_mark_eV": -0.6}}, "states_at_the_fermi_level_per_eV_per_atom": 0.86, "mean_states_per_eV_per_atom_in_ranges_from_the_fermi_level": {"−1.5 to 0 eV": 0.93, "−0.3 to 0 eV": 0.99, "0 to 0.3 eV": 1.04, "0 to 1.5 eV": 1.16}, "shares_at_the_fermi_level_percent": {"La 5d": 77, "La 4f": 6, "In 5p": 3, "In 5s": 1, "Zn 3d": 1, "the rest": 12}, "states_at_the_fermi_level_per_eV_per_atom_of_its_element": {"La 5d": 1.16, "La 4f": 0.098, "Zn 3d": 0.015, "In 5s": 0.038, "In 5p": 0.2}}, "structure": {"cell": {"a": 5.307, "c": 25.651}, "sites": [["La", "6c", 0, 0, 0.1336], ["La", "6c", 0, 0, 0.3857], ["Zn", "6c", 0, 0, 0.2562], ["In", "3a", 0, 0, 0]], "relaxed_in": "r²SCAN", "starting_structure": "a calculated one from the Alexandria database"}, "ground_state": {"method": "r²SCAN", "program": "our DFT code", "energy_above_hull_meV_per_atom": 95, "magnetic_order": "antiferromagnetic", "kind_of_order_is_decided_in_this_method": false}, "notes_on_the_results": {"notes": ["Within 1.5 eV of the Fermi level the density of states, per eV and atom and averaged over about 0.1 eV, is highest (1.99) at the upper end of that range. Within 1.5 eV of the Fermi level it is lowest (0.63) at the lower end of that range.", "The remaining notes are on the crystal's structure and ground state.", "The magnetic order is undecided, since the lowest states are too close to rank with confidence. DFT often gives a metal weak moments that the real one lacks, so this one's may not be real."]}, "run_times": {"this_property": ["Our DFT code, r²SCAN single point with density of states, 2 runs (14 atoms, 8×8×8 k-mesh, 14×14×14 k-mesh for the density of states, spin-polarised): 3.4 to 4.2 min each on 16 vCPUs (AMD EPYC)."]}}